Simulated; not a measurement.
{"formula": "Tl4Mo5O17", "space_group": "P-1", "property": "refractive index and optical absorption", "method": {"name": "r²SCAN by independent particles, moved to HSE06's gap, without excitons, local fields, phonons or spin–orbit coupling", "program": "dft", "known_error": "In our tests on 54 crystals with direct gaps over 1.2 eV, it missed the refractive index measured below the gap by 3% on average, while Abbe numbers were about a quarter too high, and absorption near the edge was often only half the measured."}, "notes": ["If p, d or f levels of Tl form a band edge, spin–orbit coupling mixes them, which can brighten a weak or forbidden transition, though not one that parity forbids, and can shrink the spread between polarisations.", "The onsets share the error of HSE06's gap. In our tests on 25 oxides of early transition metals to which it gave 2 to 4 eV, HSE06 missed the measured gap, mostly an edge of absorption, by 0.4 eV on average, and was usually too wide.", "Coordinates of k are in the reciprocal axes of the conventional cell.", "The remaining notes are on the crystal's structure and ground state.", "The gap in r²SCAN is typically 20 to 30% too narrow, by our tests."], "values": {"refractive_index_at_long_wavelengths": 2.2, "electronic_permittivity": 4.84, "refractive_index_at_589_nm": 2.29, "refractive_index_at_589_nm_by_polarisation": {"at 35° from b": 2.25, "at 56° from a": 2.29, "at 37° from c": 2.34}, "birefringence_at_long_wavelengths": 0.08, "birefringence_at_589_nm": 0.086, "abbe_number": 17, "onset_of_direct_absorption_at_1_per_μm_eV": 3.41, "onset_above_band_gap_eV": 0.15, "onset_of_direct_absorption_at_10_per_μm_eV": 4.14, "direct_absorption_at_589_nm_per_μm": 0, "efficiency_of_an_ideal_solar_cell_0.5_μm_thick_by_direct_absorption_percent": 1.6}, "structure": {"cell": {"a": 7.713, "b": 10.755, "c": 10.951, "alpha": 74.13, "beta": 80.43, "gamma": 80.17}, "sites": [["Tl", "2i", 0.0755, 0.2651, 0.2883], ["Tl", "2i", 0.1284, 0.1788, 0.9776], ["Tl", "2i", 0.2468, 0.4295, 0.5906], ["Tl", "2i", 0.3964, 0.8967, 0.3106], ["Mo", "2i", 0.102, 0.0661, 0.6782], ["Mo", "2i", 0.2953, 0.5711, 0.2247], ["Mo", "2i", 0.3112, 0.5186, 0.9258], ["Mo", "2i", 0.3688, 0.8159, 0.9751], ["Mo", "2i", 0.4217, 0.7603, 0.6809], ["O", "2i", 0.0261, 0.139, 0.5324], ["O", "2i", 0.0861, 0.9876, 0.2212], ["O", "2i", 0.1227, 0.5013, 0.3298], ["O", "2i", 0.1833, 0.1863, 0.7261], ["O", "2i", 0.1962, 0.7244, 0.1214], ["O", "2i", 0.1962, 0.4807, 0.0803], ["O", "2i", 0.2095, 0.4523, 0.8356], ["O", "2i", 0.2064, 0.9454, 0.9267], ["O", "2i", 0.2443, 0.6972, 0.8699], ["O", "2i", 0.2814, 0.9286, 0.6583], ["O", "2i", 0.2909, 0.6948, 0.6078], ["O", "2i", 0.3949, 0.2081, 0.4285], ["O", "2i", 0.4022, 0.6326, 0.3175], ["O", "2i", 0.4813, 0.1808, 0.1728], ["O", "2i", 0.4731, 0.4156, 0.2241], ["O", "2i", 0.4776, 0.6079, 0.0425], ["O", "2i", 0.4882, 0.8636, 0.0706]], "relaxed_in": "r²SCAN", "starting_structure": "a measured one from the Crystallography Open Database"}, "ground_state": {"method": "r²SCAN", "program": "dft", "energy_above_hull_meV_per_atom": 1, "magnetic_order": "none"}, "notes_on_the_results": {"notes": ["Every transition is moved up by 0.70 eV, which makes the least direct gap 3.31 eV, as in HSE06. The band gap in HSE06 is 3.26 eV, and without phonons nothing is absorbed between the two.", "The transition across r²SCAN's least direct gap, at the zone-boundary point k = (0.5, 0, 0.5), is forbidden or nearly so: its Kane energy 2|p|²/m is under 0.01 eV. The first transition at that point whose mean Kane energy is 1 eV or more lies 1.32 eV higher.", "Some polarisation reaches 1 per μm at 3.34 eV, and at 3.77 eV all of them do, a spread of 0.43 eV. The first polarisation lies at 34° from a and the last at 32° from a, 59° apart.", "Up to 10 eV, the mean ε₂, smoothed by 0.1 eV, has peaks of 6.8 at 5.3 eV and 5.5 at 8.6 eV."]}, "run_times": {"this_property": ["HSE06 single point with band energies (52 atoms, 8 k-points, bands at 4 k-points): 66 s on 32 vCPUs (AMD EPYC).", "r²SCAN single point with independent-particle optics (52 atoms, 24 k-points, 447 bands, k·p interpolation between the k-points): 2.3 min on 16 vCPUs (AMD EPYC).", "r²SCAN single point with independent-particle optics (52 atoms, 24 k-points, 1 k-point for the optics, 136 empty bands): 59 s on 16 vCPUs (AMD EPYC).", "Together these used 87 vCPU-minutes."]}}